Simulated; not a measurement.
{"series": "the Si 2p line of Si that is bonded to two Si, one Ge and one O at an interface, from that of the Si₀.₇₅Ge₀.₂₅ there, by the stack", "what_changes": "the stack, and the atom's own place and strain", "about": "These values are gathered from the members' own records, and the series may have further members that aren't given here. A pair of members is compared in the methods that have both. The methods disagree on it if two put it in opposite orders, each by more than any stated margin, and it's otherwise too close to tell if one is within that margin. Signs are counted likewise. A percentage is null where the mean size is within the margin. Agreement between methods doesn't show that they're right.", "quantities": [{"quantity": "its shift, in eV", "methods_and_checks": ["XPS binding energies by ΔSCF in VASP 6.6.1, with plane waves to 420 eV and PAW potentials, in the screened hybrid HSE06, the meta-GGA r²SCAN and the GGA PBEsol, each self-consistent. A binding energy is the total energy with one core electron taken from one atom, less the ground state's, with the atoms held. The valence electrons relax about the hole. The hole is spherical and has no spin, and the other core electrons are frozen, so there are no multiplets, spin–orbit splittings, satellites or widths. The structures were relaxed beforehand in our DFT code's HSE06. The runs have the one k-point (¼, ¼, ¼). The electron leaves the cell, and the hole's periodic images are removed by this study's own solution of Komsa and Pasquarello's model, with the layers' calculated optical permittivities. That leaves a lone hole at its nearest interface, with the thick layer on each side going on for ever, and with any layer of under 8.5 Å between them as it is. No layer has free carriers. Each binding energy is calculated as a difference from the same line in a gas, and put on an absolute scale by the measured Si 2p at 107.3 eV in SiH₄ (as given in Ozaki, arXiv:1607.05544, 2016). A shift uses no measured value. The valence edge of Si₀.₇₅Ge₀.₂₅ is its bulk's, at the layer's middle in the clean stack, in each functional's own bands, and a crystal's includes spin–orbit coupling. Its distance from this cell's last filled level is our DFT code's, with r²SCAN's for PBEsol. A measurement from the Fermi level is higher by that level's height over the edge. Against measurements, this study's HSE06 values (r²SCAN's at metals) were off on average by 0.32 eV (28.4%) in 55 shifts of atoms at interfaces or defects (with the right sign in 50 of the 51 of 0.3 eV or more), 0.33 eV (12.1%) in 16 shifts between layers (with the right sign in 16 of the 16 of 0.3 eV or more) and 0.42 eV (42% of a typical shift of 1 eV) in 38 lines counted from another element's or from a metal's Fermi level. Our marks are 25% with nine right signs in ten for each of the first two groups, and 0.5 eV for the third. By those, the first misses. Without GeO₂'s values, whose miss led us to change Ge's PAW file, the first group was 0.29 eV (26.6%) off, and the first misses. 49 more measured values have no calculated one. A measured peak's assignment to a bonding is itself often inferred, and some were measured on another shell, as Ga's and Ge's 3d. Of the shifts in the first two groups, Si's 36 were 0.20 eV (10.8%) off. As a test of the frozen core, HSE06's shifts between gas molecules were set against all-electron ΔSCF in PySCF: Si 2p was, on average over 5 shifts, 0.26 eV (12%) too large. Each value is one atom's, in one small model, and atoms of one bonding differ by a few tenths of an eV in a glass. The core is frozen but for the hole."], "members": [{"member": "Si112 in a stack of SiO₂ on strained Si₀.₇₅Ge₀.₂₅(110), 1.0 Å into the Si₀.₇₅Ge₀.₂₅ from interface 1", "HSE06": 0.84, "r²SCAN": 0.84, "PBEsol": 0.74}, {"member": "Si98 in a stack of SiO₂ on relaxed Si₀.₇₅Ge₀.₂₅(001), 1.0 Å into the Si₀.₇₅Ge₀.₂₅ from interface 1", "note": "The alloy's order has two planes of pure Si and two of half Ge in turn, which a trend with depth will follow.", "HSE06": 0.94, "r²SCAN": 0.94, "PBEsol": 0.83}], "agreement": {"margin": 0.1, "all methods": {"on_each_member's_sign": {"agree": 2, "disagree": 0}, "on_each_pair's_order": {"agree": 0, "disagree": 0, "too_close_to_tell": 1}}, "r²SCAN against HSE06": {"on_each_member's_sign": {"agree": 2, "disagree": 0}, "on_each_pair's_order": {"agree": 0, "disagree": 0, "too_close_to_tell": 1}, "mean_difference": 0.0, "mean_absolute_difference_as_percent_of_the_mean_size": 0.0, "mean_absolute_difference_in_changes_between_members_as_percent_of_their_mean_size": null}, "PBEsol against HSE06": {"on_each_member's_sign": {"agree": 2, "disagree": 0}, "on_each_pair's_order": {"agree": 0, "disagree": 0, "too_close_to_tell": 1}, "mean_difference": -0.105, "mean_absolute_difference_as_percent_of_the_mean_size": 11.8, "mean_absolute_difference_in_changes_between_members_as_percent_of_their_mean_size": null}}}]}